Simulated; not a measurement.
{"formula": "Sr2NiZrO6", "space_group": "Fm-3m", "property": "lattice thermal conductivity", "of": {"temperature_K": 300}, "method": {"name": "harmonic phonons by finite displacements in r²SCAN+U", "program": "Our DFT code for the forces and phonopy 4.13 for the interpolation, with our own scripts for the force constants and sums", "known_error": "In our tests of r²SCAN, 11 of 136 crystals with a measured structure had an imaginary mode, and in 7 crystals whose lowest mode was at 20i to 73i cm⁻¹, VASP's lay within 9 cm⁻¹ of it."}, "notes": ["The remaining notes are on the crystal's structure and ground state.", "In a compound of low-spin Fe, Co or Ni without moments, the gap in r²SCAN+U can be too wide as well as too narrow."], "caution": "Some of these results are doubtful; see the notes after them.", "values": {"conductivity_W_per_m_K": null}, "structure": {"cell": {"a": 7.844}, "sites": [["Sr", "8c", 0.25, 0.25, 0.25], ["Ni", "4a", 0, 0, 0], ["Zr", "4b", 0.5, 0.5, 0.5], ["O", "24e", 0.2379, 0, 0]], "relaxed_in": "r²SCAN+U (U = 2.4 eV on Ni)", "starting_structure": "a calculated one from the Alexandria database"}, "ground_state": {"method": "r²SCAN+U", "program": "our DFT code", "energy_above_hull_meV_per_atom": 53, "magnetic_order": "none"}, "notes_on_the_results": {"notes": ["No conductivity was calculated, since the Boltzmann equation needs every phonon to be real.", "There are imaginary modes at 1 of the 6 wavevectors that were calculated. The lowest calculated mode is 51i cm⁻¹ at Γ. It has 100% of its kinetic energy on O. O moves furthest. So the crystal would distort at 0 K, unless zero-point motion prevents it. Heat can make such a structure stable, which harmonic phonons can't show."]}, "run_times": {"this_property": ["Our DFT code, r²SCAN+U single point, 5 runs (10 atoms, 256 k-points): 11 to 50 s each on 4 vCPUs (Intel Xeon), summing to 3.4 min.", "Our DFT code, r²SCAN+U single point, 20 runs: from 8 s (20 atoms, 128 k-points) to 64 s (40 atoms, 64 k-points) on 16 vCPUs, summing to 12 min.", "Our DFT code, r²SCAN+U DFPT permittivity and Born charges with their ground state (10 atoms, 6×6×6 k-mesh, further k-points of its own for the field's response): 31 s on 16 vCPUs (Intel Xeon).", "phonopy, phonon spectrum and thermal properties from given force constants (10 atoms): 2 s on 4 vCPUs (Intel Xeon).", "phonopy, phonon density of states from given force constants (10 atoms): 2 s on 4 vCPUs (Intel Xeon).", "Together these used 3.6 vCPU-hours."]}}